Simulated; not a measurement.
{"formula": "Hf2Ti4C3P3", "space_group": "C2/c", "property": "Bader charges", "method": {"name": "r²SCAN, with Bader's analysis of the density", "program": "our DFT code", "known_error": "In our tests on over 100 crystals, our DFT code's and VASP's mean charges of an element differed by 0.01 e in the median, and by about 0.3 e at most, in perchlorates, where our DFT code's match a calculation with all the electrons."}, "notes": ["A Bader charge is not an oxidation state: in a salt it's usually smaller, and in an alloy it also counts how the atoms share the space.", "Our own script averages the atoms' charges, and gives any maximum of the density on a bond between two like atoms of a non-metal or metalloid to those atoms.", "Electrons between the atoms, as in an electride, count as an atom's unless the density has a maximum there.", "The values leave out spin–orbit coupling."], "structure": {"cell": {"a": 9.834, "b": 5.674, "c": 12.062, "beta": 105.74}, "sites": [["Hf", "8f", 0.048, 0.0835, 0.8934], ["Ti", "8f", 0.1172, 0.4179, 0.1009], ["Ti", "8f", 0.2158, 0.4163, 0.3991], ["C", "4c", 0.25, 0.25, 0], ["C", "8f", 0.0854, 0.2562, 0.5], ["P", "4e", 0, 0.566, 0.25], ["P", "8f", 0.1755, 0.0922, 0.2504]], "relaxed_in": "r²SCAN", "starting_structure": "a calculated one from the Open Quantum Materials Database"}, "values": {"mean_charges_e": {"Hf": 1.9, "Ti": 1.65, "C": -2.03, "P": -1.43}, "mean_basin_volumes_Å3": {"Hf": 11.7, "Ti": 8.9, "C": 14.2, "P": 20.1}}, "ground_state": {"method": "r²SCAN", "program": "our DFT code", "energy_above_hull_meV_per_atom": 50, "magnetic_order": "none"}, "run_times": {"this_property": ["Our DFT code, r²SCAN single point with Bader charges (24 atoms, 288 k-points): 51 s on 16 vCPUs (Intel Xeon)."]}}